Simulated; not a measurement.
{"formula": "CsTlGa2Br8", "space_group": "R-3", "property": "orbital make-up of the electronic states", "method": {"name": "r²SCAN+rVV10, with Löwdin's projections of the states", "program": "our DFT code", "known_error": "In our tests on 61 crystals, our DFT code and VASP agreed within 0.05 eV on a centre and 1 point on a share nine times in ten, but another choice of orbitals often changes a share by 10 to 60% of itself, and typically moves a centre by 0.1 eV, or by 0.3 for an early metal's d and 0.7 for a metal's p."}, "notes": ["Our DFT code projects the states on free atoms' orbitals, made orthogonal by Löwdin's method, and our own script averages over energy, so counts and shares are approximate.", "A shell's centre is the mean energy of the middle 80% of its filled states, over all its element's atoms, and its marks are the means around their 10% and 90% points. Its count includes its share of the bonds, so a formally empty shell has one too.", "Energies are from the valence-band top, and states are counted down to −17 eV. A shell may have gaps between its marks, so its centre is a mean and needn't be a level. Weight in a distant band can pull a mark far out, and the centre too.", "The shares of the highest filled and the lowest empty state are means over any states that are degenerate with them. Those within 0.3 eV can differ, since a flatter band nearby can outweigh that state.", "The rest of the states lies in shells that aren't named, such as most elements' outer s, or in no orbital, as between the atoms. Most metals' empty p shells aren't projected on, so their neighbours' counts and shares take in part of that weight.", "The empty d shell of Cs isn't projected on, so the other atoms' shares take in part of that weight.", "These states are calculated without spin–orbit coupling, which would split Br 4p, Cs 5p and Tl 6p.", "The remaining notes are on the crystal's structure and ground state.", "Without spin–orbit coupling, the gap in r²SCAN+rVV10 of a halide of Tl or Pb is typically about 10% too narrow.", "With spin–orbit coupling a gap in r²SCAN+rVV10 is usually too narrow, so it needn't be nearer the real one than the gap without."], "structure": {"cell": {"a": 7.029, "c": 29.467}, "sites": [["Cs", "3a", 0, 0, 0], ["Tl", "3b", 0, 0, 0.5], ["Ga", "6c", 0, 0, 0.2567], ["Br", "6c", 0, 0, 0.3359], ["Br", "18f", -0.0054, 0.3871, 0.4368]], "relaxed_in": "r²SCAN+rVV10", "starting_structure": "a calculated one from the Alexandria database"}, "values": {"filled_shells": {"Cs 5p": {"electrons_per_atom": 6.0, "centre_eV": -6.58, "lower_mark_eV": -6.6, "upper_mark_eV": -6.5}, "Tl 6s": {"electrons_per_atom": 2.0, "centre_eV": -3.09, "lower_mark_eV": -4.3, "upper_mark_eV": -0.1}, "Tl 6p": {"electrons_per_atom": 0.7, "centre_eV": null, "lower_mark_eV": null, "upper_mark_eV": -1.0}, "Ga 4s": {"electrons_per_atom": 0.9, "centre_eV": -7.11, "lower_mark_eV": -14.4, "upper_mark_eV": -5.3}, "Ga 4p": {"electrons_per_atom": 1.6, "centre_eV": null, "lower_mark_eV": null, "upper_mark_eV": -2.1}, "Br 4p": {"electrons_per_atom": 5.3, "centre_eV": -1.45, "lower_mark_eV": -3.6, "upper_mark_eV": -0.5}}, "shares_within_0.3_eV_of_the_valence_band_top_percent": {"Br 4p": 76, "Tl 6s": 21, "Ga 4p": 1, "the rest": 1}, "shares_within_0.3_eV_of_the_conduction_band_bottom_percent": {"Ga 4s": 33, "Br 4p": 30, "Tl 6p": 21, "the rest": 15}, "shares_of_the_highest_filled_state_percent": {"Br 4p": 78, "Tl 6s": 20, "the rest": 1}, "shares_of_the_lowest_empty_state_percent": {"Ga 4s": 31, "Tl 6p": 27, "Br 4p": 26, "the rest": 16}}, "ground_state": {"method": "r²SCAN+rVV10", "program": "our DFT code", "energy_above_hull_meV_per_atom": 11, "magnetic_order": "none"}, "notes_on_the_results": {"notes": ["Part of Tl 6p lies far down, among the s bands, which pull its lower mark down to −14.1 eV, and can pull its centre too, which comes out at −3.67 eV, so neither is given as a value.", "Part of Ga 4p lies far down, among the s bands, which pull its lower mark down to −14.1 eV, and can pull its centre too, which comes out at −5.99 eV, so neither is given as a value.", "The highest energy at which Cs 5p holds most of the states is −6.50 eV, and the next band begins 0.80 eV above that."]}, "run_times": {"this_property": ["Our DFT code, r²SCAN+rVV10 single point with density of states (12 atoms, 5×5×5 k-mesh, 10×10×10 k-mesh for the density of states): 72 s on 16 vCPUs (Intel Xeon)."]}}